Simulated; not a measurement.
{"title": "On chlorinated monoclinic HfO₂(-111), with 9.2 Cl per nm², one Hf atom takes 2 dmae in exchange for the surface's halide", "sort": "ligand exchange", "process": "A model of a step in thermal atomic layer etching. Materials and reagents are varied systematically, so this pair needn't be a known or workable etch.", "surface": "chlorinated monoclinic HfO₂(-111), with 9.2 Cl per nm². The reacting atom is one of the top Hf atoms, chosen for its bonds to Cl. As prepared it has 4 O and 3 Cl as neighbours, of which no Cl is terminal. But the starting surface here is a rebuilt form that a search found, 0.76 eV below the prepared one in r²SCAN+rVV10, in which the Hf atom has already come out onto the surface, 3.2 Å from its site, and has 5 Cl and 1 O as neighbours. Some O and Cl have also changed sites.", "notation": "Each energy is that of its equation's right side less the left, so it's negative where energy is released. What isn't in square brackets is a gas. dmae is 2-dimethylaminoethoxide.", "series": [{"series": "On chlorides, heavier halides and chlorinated surfaces, a metal atom takes 2 dmae in exchange for the surface's halide", "what_changes": "the surface", "here": "chlorinated monoclinic HfO₂(-111), with 9.2 Cl per nm²"}, {"series": "On chlorinated monoclinic HfO₂(-111), with 9.2 Cl per nm², one Hf atom takes 2 of an anionic ligand in exchange for the surface's halide", "what_changes": "the ligand", "here": "dmae"}, {"series": "On chlorinated monoclinic HfO₂(-111), with 9.2 Cl per nm², one Hf atom takes one dmae after another", "what_changes": "their number", "here": 2}], "method": {"slab": "The slab was cut from the bulk crystal, with 3 trilayers, of which the lowest is held. Some of the top layer's O were each exchanged for two Cl, at places that were sought with the learned potential PET-MAD and ranked in r²SCAN+rVV10. Its back has the same ending, which is held too. For this record DFT relaxed all but the 42 held atoms of the slab's 120 (Hf₃₆O₆₀Cl₂₄), in a periodic cell of 11.87 by 12.09 Å at 114° (1.31 nm²) that is 30 Å high.", "dft": "Plane-wave PAW DFT in our DFT code, with a cutoff of 570 eV (around which the plane waves fade out), the Γ point alone, Gaussian smearing of 0.02 eV and a dipole correction. Each gas is one molecule in a box, at the same cutoff. Structures were converged on r²SCAN+rVV10's own forces, to 0.03 eV/Å unless a doubt says otherwise, by our optimiser, in which a learned potential only chooses the next point. Each energy is then a single point with a search for lower electronic states, magnetic ones included. The values in HSE06-D3(BJ), rev-vdW-DF2, RPBE and ωB97M-V are such single points on r²SCAN+rVV10's structures, and not those methods' own minima or saddles. RPBE has no dispersion term, so can put a state that dispersion binds, as it does a large adsorbed molecule, far too high.", "search": "Each changed surface was searched with the potential PET-MAD-S 1.6, learned from r²SCAN without spin, with D3(BJ) added, in 288 to 528 relaxations from random starts, short hot dynamics, ligands placed anew and hops of anions. Only forms in which every ligand is whole and bonded to the reacting atom, and no other metal atom has moved by over 1.6 Å, were counted. Those counts include a deeper search, from new starts and with more moves of anions, for the starting surface, the surface with 1 dmae on its Hf atom and 1 Cl fewer, the surface with 2 dmae on its Hf atom and 2 Cl fewer and the surface without its Hf atom and 4 Cl. The prepared surface stays the start unless DFT puts another form over 0.1 eV lower. The vacancy was also searched without the limit on moves, which gained 0.1 eV at most. More starts were then made from these states' forms and their relatives' (with other ligands, or more or fewer, on this slab or a like one), and most were first relaxed and ranked with a second learned potential. Such a start led DFT to the given form of [the starting surface], [the surface with 1 dmae on its Hf atom and 1 Cl fewer] and [the surface with 2 dmae on its Hf atom and 2 Cl fewer]. This record's counts and times leave out that ranking, and the starts that weren't kept. Molecules' shapes and spins were searched with the learned potential OrbMol-v2. DFT relaxed the lowest one or few of each, and its own lowest is given. A lower form may exist."}, "known_errors": ["This sort missed our check against the temperatures at which chlorosilanes and TiCl₄ begin to etch fluoride powders, which tests only an order. Over 17 cases, the energy of an atom's whole removal from one flat face in r²SCAN+rVV10 put 28 of 38 like pairs (74%) in the measured order, where the mark was 75% and chance gives 50%. Those cases rest on seven slabs, and no other ligand or sort of surface was tested.", "A search with twice the effort and another seed led DFT to a form of one of the changed surfaces over 0.1 eV lower in 11 of 46 repeated cases (by up to 1.33 eV). Those repeats were made without any deeper search. On halides, slabs with 1.5 to 2.1 times the atoms changed 12 cases' energies by 0.076 eV on average (2.1% of their mean size), and by at most 0.22. VASP, on the same structures and where it found the same total moments, changed 26 cases' energies by 0.035 eV on average (1.3% of their mean size), and by at most 0.18. A finer k-mesh changed 24 cases' energies by 0.007 eV on average (0.2% of their mean size), and by at most 0.08.", "With two or more ligands on the atom, one search alone can miss a far lower form. ", "Molecules and crystals passed our check of the changes between like cases, against measured or tabulated enthalpies, which include the vibrations that these energies lack. r²SCAN+rVV10's mean errors, with their shares of the enthalpies' mean size, were 0.17 eV (5%) for 19 sublimations of halides, 0.10 eV (9%) for 13 gaseous dimers and adducts, 0.31 eV (33%) for 9 gas reactions that each exchange two to four F for Cl (half of it from InF₃ alone) and 0.33 eV (35%) for 4 reactions that form gaseous acetylacetonates. In the first two groups its values mostly lie above the enthalpies. On r²SCAN+rVV10's structures the four shares were 4, 8, 50 and 52% in HSE06-D3(BJ); 11, 10, 39 and 46% in rev-vdW-DF2; 43, 42, 41 and 53% in RPBE; 4, 5, 35 and 24% in ωB97M-V.", "Energies are electronic ones, extrapolated to no smearing, with no zero-point, thermal or entropy terms and no spin–orbit coupling. They hold for this slab and coverage, and the slab's size wasn't varied for this case.", "These are differences between minima. No barrier was calculated, nor any decomposition of the ligands, and each gas is the one written molecule, though some would condense or form larger ones."], "doubts": ["Its Cl are crowded, as close as about 3 Å, so taking one off also releases strain."], "values": [{"quantity": "energy to take up the last ligand from its acid", "definition": "[the surface with 1 dmae on its Hf atom and 1 Cl fewer] + Hdmae → [the surface with 2 dmae on its Hf atom and 2 Cl fewer] + HCl", "eV": {"HSE06-D3(BJ)": -0.18, "rev-vdW-DF2": -0.24, "ωB97M-V": -0.3}}, {"quantity": "energy for the atom to leave with its ligands", "definition": "[the surface with 2 dmae on its Hf atom and 2 Cl fewer] → [the surface without its Hf atom and 4 Cl] + HfCl₂(dmae)₂", "eV": {"r²SCAN+rVV10": 2.58, "HSE06-D3(BJ)": 2.85, "rev-vdW-DF2": 2.16, "ωB97M-V": 2.89}}, {"quantity": "energy for the atom to leave as its plain halide", "definition": "[the starting surface] → [the surface without its Hf atom and 4 Cl] + HfCl₄", "eV": {"r²SCAN+rVV10": 2.27, "HSE06-D3(BJ)": 2.53, "rev-vdW-DF2": 1.85, "RPBE": 0.02, "ωB97M-V": 2.51}, "agreement": "The 4 methods with dispersion agree on the sign, and span 0.68 eV, or 30% of r²SCAN+rVV10's value."}, {"quantity": "energy of the whole removal from this site", "definition": "[the starting surface] + 2 Hdmae → [the surface without its Hf atom and 4 Cl] + HfCl₂(dmae)₂ + 2 HCl", "eV": {"r²SCAN+rVV10": 1.46, "HSE06-D3(BJ)": 1.9, "rev-vdW-DF2": 1.16, "RPBE": 0.3, "ωB97M-V": 1.56}, "agreement": "The 4 methods with dispersion agree on the sign, and span 0.74 eV, or 51% of r²SCAN+rVV10's value. RPBE, without dispersion, has the same sign as r²SCAN+rVV10."}], "notes": ["Around the vacancy, 1 of the surface's own O has changed site. That state's energy includes this, on which the methods can differ much."], "states": {"about": "All of these are r²SCAN+rVV10's, unless a key names another method. An atom's number is its place in the cell, and a bonded neighbour is any atom within about 1.3 times the sum of the covalent radii. A slab's gap and edges are those of the whole thin slab at its k-points, surface states and underside included, so they aren't the material's own. Where a molecule has no bound empty level, its LUMO is a state of its box. The dipole is the whole cell's, and is positive where its positive end is on top. Numbers differ from state to state. Positions are those of the reacting atom, its ligands and their bonded neighbours, or of the atoms around a vacancy, with the vacuum along +z.", "each": [{"state": "the starting surface", "formula": "Hf₃₆O₆₀Cl₂₄", "other_starts_relaxed_by_dft_lie_higher_by_eV": [0.72, 0.72, 0.75, 0.76], "bonded_neighbours_Å": {"Hf107": "O104 2.06, Cl109 2.29, Cl110 2.34, Cl120 2.50, Cl114 2.52, Cl116 2.86"}, "bonds_that_tie_it_to_the_surface_Å": {"Hf107": [2.06, 2.5, 2.52, 2.86]}, "bader_charges_e": {"Hf107": 2.5}, "gap_eV": {"r²SCAN+rVV10": 3.55, "HSE06-D3(BJ)": 4.51}, "band_edges_from_the_vacuum_eV": {"r²SCAN+rVV10": {"highest_filled": -7.9, "lowest_empty": -4.36}, "HSE06-D3(BJ)": {"highest_filled": -8.5, "lowest_empty": -4.0}}, "dipole_e_Å": -0.1, "positions_Å": "O104 6.71 9.08 15.71; Hf107 6.29 8.54 17.65; Cl109 7.94 8.76 19.23; Cl110 4.61 7.65 19.00; Cl114 7.03 6.25 16.92; Cl116 3.93 8.69 16.04; Cl120 5.54 10.93 17.63"}, {"state": "the surface with 1 dmae on its Hf atom and 1 Cl fewer", "formula": "Hf₃₆C₄H₁₀NO₆₁Cl₂₃", "other_starts_relaxed_by_dft_lie_higher_by_eV": [0.49, 0.61, 0.67, 0.95, 1.12, 1.34, 1.4], "bonded_neighbours_Å": {"Hf107": "O104 2.06, O120 2.13, Cl118 2.34, Cl115 2.37, Cl113 2.77, Cl119 3.07, N123 2.44"}, "bonds_that_tie_it_to_the_surface_Å": {"Hf107": [2.06, 2.77, 3.07]}, "ligands'_bonds_to_metal_atoms_Å": ["dmae: O120–Hf101 2.20, O120–Hf107 2.13, N123–Hf107 2.44"], "rise_from_its_starting_place_Å": 0.12, "bader_charges_e": {"Hf107": 2.55, "O120": -1.24, "N123": -1.09, "sum over the ligands": -0.57}, "gap_eV": {"r²SCAN+rVV10": 3.63, "HSE06-D3(BJ)": 4.59}, "dipole_e_Å": 0.84}, {"state": "the surface with 2 dmae on its Hf atom and 2 Cl fewer", "formula": "Hf₃₆C₈H₂₀N₂O₆₂Cl₂₂", "other_starts_relaxed_by_dft_lie_higher_by_eV": [0.44, 0.49, 0.53, 1.4, 1.46, 1.58, 1.71], "bonded_neighbours_Å": {"Hf107": "O135 1.88, O104 2.10, O119 2.15, Cl118 2.38, Cl113 2.92, Cl114 3.01, N122 2.40"}, "bonds_that_tie_it_to_the_surface_Å": {"Hf107": [2.1, 2.92, 3.01]}, "ligands'_bonds_to_metal_atoms_Å": ["dmae: O119–Hf101 2.17, O119–Hf107 2.15, N122–Hf107 2.40", "dmae: O135–Hf107 1.88"], "rise_from_its_starting_place_Å": 0.17, "bader_charges_e": {"Hf107": 2.6, "O119": -1.25, "N122": -1.09, "O135": -1.2, "N138": -1.05, "sum over the ligands": -1.14}, "gap_eV": {"r²SCAN+rVV10": 2.39, "HSE06-D3(BJ)": 3.45}, "band_edges_from_the_vacuum_eV": {"r²SCAN+rVV10": {"highest_filled": -5.16, "lowest_empty": -2.77}, "HSE06-D3(BJ)": {"highest_filled": -5.85, "lowest_empty": -2.4}}, "dipole_e_Å": 1.04, "positions_Å": "Hf101 5.32 10.72 15.04; O104 6.73 9.12 15.72; Hf107 6.68 9.02 17.82; Cl113 7.06 6.30 16.84; Cl114 9.01 10.69 16.89; Cl118 8.56 8.30 19.11; O119 5.66 10.79 17.18; C120 4.91 11.61 18.08; C121 5.04 11.04 19.47; N122 6.41 10.51 19.68; C123 6.44 9.84 21.00; C124 7.40 11.60 19.70; H125 5.28 12.63 18.01; H126 3.86 11.62 17.79; H127 4.83 11.82 20.22; H128 4.36 10.21 19.64; H129 5.71 9.03 21.00; H130 7.43 9.45 21.19; H131 6.17 10.57 21.78; H132 7.16 12.31 20.50; H133 7.40 12.13 18.75; H134 8.39 11.18 19.86; O135 5.29 8.06 18.64; C136 4.41 7.01 18.95; C137 3.92 7.09 20.38; N138 3.24 8.33 20.70; C139 2.02 8.51 19.92; C140 2.95 8.40 22.12; H141 3.56 7.04 18.26; H142 4.92 6.06 18.80; H143 3.26 6.21 20.55; H144 4.77 6.99 21.06; H145 2.25 8.57 18.86; H146 1.54 9.45 20.21; H147 1.29 7.69 20.07; H148 2.48 9.36 22.36; H149 3.88 8.31 22.70; H150 2.27 7.59 22.46"}, {"state": "Hdmae", "formula": "C₄H₁₁NO", "bonded_neighbours_Å": {"H1": "O2 0.97"}, "bader_charges_e": {"H1": 0.57, "O2": -1.14, "N5": -1.05}}, {"state": "HCl", "formula": "HCl", "bonded_neighbours_Å": {"H1": "Cl2 1.28"}, "bader_charges_e": {"H1": 0.29, "Cl2": -0.29}}, {"state": "the surface without its Hf atom and 4 Cl", "formula": "Hf₃₅O₆₀Cl₂₀", "other_starts_relaxed_by_dft_lie_higher_by_eV": [0.0, 0.34, 0.34, 0.5], "bonded_neighbours_Å": {"Cl115": "Hf94 2.48, Hf101 2.60", "O104": "Hf88 1.93, Hf101 1.98", "Hf101": "O104 1.98, O98 1.98, O77 2.00, O93 2.15, O87 2.29, Cl115 2.60", "Hf94": "O99 2.06, O85 2.11, O82 2.12, O93 2.16, O73 2.22, Cl115 2.48, Cl111 2.68", "Cl108": "Hf59 2.53, Hf89 2.55", "Cl109": "Hf95 2.54, Hf100 2.62", "Hf89": "O105 2.04, O80 2.05, O85 2.20, O83 2.25, O71 2.34, Cl114 2.38, Cl108 2.55", "Hf88": "O104 1.93, O84 2.08, O92 2.14, O79 2.20, O72 2.24, O87 2.26, Cl113 2.69"}, "gap_eV": {"r²SCAN+rVV10": 3.48, "HSE06-D3(BJ)": 4.45}, "dipole_e_Å": 0.34, "positions_Å": "Hf88 2.24 9.04 14.48; Hf89 7.80 5.41 14.71; Hf94 8.46 9.37 14.71; Hf101 5.12 10.62 14.81; O104 3.85 9.27 15.52; Cl108 5.81 6.82 13.96; Cl109 3.71 5.14 16.27; Cl115 6.57 9.03 16.29"}, {"state": "HfCl₂(dmae)₂", "formula": "HfC₈H₂₀N₂O₂Cl₂", "other_starts_relaxed_by_dft_lie_higher_by_eV": [0.0], "bonded_neighbours_Å": {"Hf1": "O4 1.94, O20 1.97, Cl2 2.38, Cl3 2.43, N23 2.51, N7 2.56"}, "bader_charges_e": {"Hf1": 2.56, "Cl2": -0.68, "Cl3": -0.71, "O4": -1.2, "N7": -1.07, "O20": -1.21, "N23": -1.09}, "homo_lumo_gap_eV": {"r²SCAN+rVV10": 5.32, "HSE06-D3(BJ)": 6.42}, "positions_Å": "Hf1 8.67 9.69 8.63; Cl2 8.41 10.41 6.37; Cl3 10.73 8.42 8.45; O4 7.28 8.33 8.62; C5 6.96 7.34 9.54; C6 8.13 7.20 10.51; N7 8.60 8.55 10.92; C8 7.59 9.20 11.76; C9 9.83 8.38 11.71; H10 6.80 6.38 9.04; H11 6.03 7.59 10.06; H12 8.96 6.71 10.01; H13 7.85 6.61 11.40; H14 6.68 9.38 11.19; H15 7.96 10.17 12.09; H16 7.36 8.59 12.64; H17 9.64 7.75 12.59; H18 10.60 7.92 11.10; H19 10.18 9.35 12.06; O20 7.77 11.16 9.59; C21 8.21 12.46 9.82; C22 9.41 12.74 8.94; N23 10.31 11.57 8.94; C24 11.33 11.71 7.89; C25 10.98 11.44 10.24; H26 7.41 13.18 9.59; H27 8.46 12.60 10.89; H28 9.95 13.65 9.25; H29 9.08 12.88 7.91; H30 11.93 12.61 8.07; H31 10.84 11.79 6.93; H32 11.97 10.84 7.90; H33 11.61 10.55 10.23; H34 11.60 12.32 10.45; H35 10.24 11.35 11.04"}, {"state": "HfCl₄", "formula": "HfCl₄", "bonded_neighbours_Å": {"Hf1": "Cl5 2.30, Cl4 2.30, Cl2 2.30, Cl3 2.30"}, "bader_charges_e": {"Hf1": 2.39, "Cl5": -0.6}}]}, "run_times": ["r²SCAN+rVV10 relaxation in our DFT code, with the learned potential PET-MAD choosing the steps, 33 runs (115 to 150 atoms): 49 to 306 s each on 16 vCPUs (AMD EPYC, AMD EPYC 9755, Intel Xeon).", "r²SCAN+rVV10 single point in our DFT code, with a search for lower electronic states, 33 runs (115 to 150 atoms): 109 to 777 s each on 16 vCPUs (AMD EPYC, AMD EPYC 9755, Intel Xeon).", "search for low forms with the learned potential PET-MAD and D3(BJ), 6 runs (115 to 150 atoms): 1,508 to 3,652 s each on 16 vCPUs (AMD EPYC, Intel Xeon).", "search for low forms with the learned potential PET-MAD and D3(BJ), 3 runs (115 to 120 atoms): 1,703 to 2,134 s each on 32 vCPUs (AMD EPYC, Intel Xeon).", "rev-vdW-DF2 single point in our DFT code, with a search for lower electronic states, 5 runs (115 to 150 atoms): 59 to 206 s each on 16 vCPUs (AMD EPYC, AMD EPYC 9755).", "RPBE single point in our DFT code, with a search for lower electronic states, 5 runs (115 to 150 atoms): 42 to 186 s each on 16 vCPUs (AMD EPYC, AMD EPYC 9755).", "HSE06-D3(BJ) single point in our DFT code, with a search for lower electronic states, 3 runs (120 to 150 atoms): 22 to 31 s each on one H100.", "ωB97M-V single point in our DFT code, with a search for lower electronic states, 3 runs (120 to 150 atoms): 64 to 90 s each on one H100.", "search for a molecule's low forms with the learned potential OrbMol-v2, 4 runs (2 to 35 atoms): 9 to 258 s each on 8 vCPUs (AMD EPYC, Intel Xeon).", "r²SCAN+rVV10 relaxation of a molecule in our DFT code, with the learned potential OrbMol-v2 choosing the steps, 5 runs (2 to 35 atoms): 13 to 203 s each on 16 vCPUs (AMD EPYC, Intel Xeon).", "r²SCAN+rVV10 single point of a molecule in our DFT code, with a search for lower electronic states, 3 runs (2 to 17 atoms): 37 to 51 s each on 8 vCPUs (AMD EPYC).", "rev-vdW-DF2 single point of a molecule in our DFT code, with a search for lower electronic states, 3 runs (2 to 17 atoms): 21 to 31 s each on 8 vCPUs (AMD EPYC).", "RPBE single point of a molecule in our DFT code, with a search for lower electronic states, 3 runs (2 to 17 atoms): 9 to 18 s each on 8 vCPUs (AMD EPYC).", "HSE06-D3(BJ) single point of a molecule in our DFT code, with a search for lower electronic states (17 atoms): 17 s on one H200.", "ωB97M-V single point of a molecule in our DFT code, with a search for lower electronic states, 2 runs (5 to 17 atoms): 16 to 19 s each on one H200.", "HSE06-D3(BJ) single point of a molecule in our DFT code, with a search for lower electronic states (2 atoms): 17 s on 8 vCPUs (AMD EPYC).", "ωB97M-V single point of a molecule in our DFT code, with a search for lower electronic states (2 atoms): 60 s on 8 vCPUs (AMD EPYC).", "HSE06-D3(BJ) single point in our DFT code, with a search for lower electronic states (115 atoms): 23 s on one H200.", "ωB97M-V single point in our DFT code, with a search for lower electronic states (115 atoms): 60 s on one H200.", "r²SCAN+rVV10 single point of a molecule in our DFT code, with a search for lower electronic states, 2 runs (35 atoms): 170 to 227 s each on 16 vCPUs (Intel Xeon).", "rev-vdW-DF2 single point of a molecule in our DFT code, with a search for lower electronic states (35 atoms): 42 s on 16 vCPUs (AMD EPYC).", "RPBE single point of a molecule in our DFT code, with a search for lower electronic states (35 atoms): 100 s on 16 vCPUs (Intel Xeon).", "HSE06-D3(BJ) single point of a molecule in our DFT code, with a search for lower electronic states, 2 runs (5 to 35 atoms): 12 to 14 s each on one H100.", "ωB97M-V single point of a molecule in our DFT code, with a search for lower electronic states (35 atoms): 38 s on one H100.", "HSE06-D3(BJ) single point in our DFT code, with a search for lower electronic states (115 atoms): 547 s on 16 vCPUs (AMD EPYC).", "ωB97M-V single point in our DFT code, with a search for lower electronic states (115 atoms): 2,744 s on 16 vCPUs (AMD EPYC)."]}